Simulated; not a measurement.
{"fragment": "CH3CH(CH2)OH", "formula": "C3H7O", "face": "Mo(110)", "about": "Part of a network of reactions for the thermal atomic layer deposition of Mo on itself. The slab was cut from the crystal at rev-vdW-DF2's lattice (a = 3.149 Å), and is 6.7 Å thick, with its lowest 50% of atoms held. In rev-vdW-DF2's tests of this slab with Cl, CO and an adatom, a finer k-mesh than the energies' moved an energy of adsorption by up to 0.03 eV (1.5%), a wider cell (where the site was the same) by 0.02 eV (0.8%), and more held layers by 0.02 eV (0.9%), where the percentages are of those energies' mean size. ", "method": "Plane-wave PAW DFT. rev-vdW-DF2 made the structures and vibrations, from starts that learned potentials proposed, and r²SCAN+rVV10, optB88-vdW and RPBE are single points on those structures. optB88-vdW is close kin to rev-vdW-DF2, so their agreement shows little, and RPBE has no dispersion, so it binds large fragments too weakly. A star marks what is adsorbed. Each fragment is alone in its cell on a clean face, where a film that grows is crowded and rough. Energies are electronic, with no zero-point energy unless they say so. The slab is Mo64, with its lowest 32 atoms held, in a cell of 1.12 nm² by 25 Å, with a dipole correction. Its k-mesh is 2×2 shifted for structures and 3×3 for energies, which are extrapolated from a Gaussian smearing of 0.2 eV. Each energy had a search for lower electronic states. rev-vdW-DF2's also tested for a magnet, and the other methods have spin only where it found one. Free molecules and solids were relaxed in rev-vdW-DF2 too, in cells and meshes of their own, and each method has one cutoff for them and the slab. Atoms count as bonded within 1.22 times the sum of their covalent radii plus 0.1 Å, and hollows of different stacking aren't told apart. Wavenumbers are with the slab held still, so by the reduced mass the stretch of a bond to one of its atoms is too low, by up to about half where that atom is much the lighter.", "search": "The learned potential PET-MAD relaxed 112 starts, which were made by docking it at random sites. It then tried 64 changes to the lowest. Another learned potential relaxed 144 more starts. DFT relaxed 5 of the proposed structures.", "known_errors": ["Against 9 binding energies of H, O and small molecules on Ru, Rh and Ir, derived from measurements, the mean absolute error was 0.33 eV (29% of the mean size) in rev-vdW-DF2, 0.49 (43%) in r²SCAN+rVV10, 0.33 (29%) in optB88-vdW and 0.29 (25%) in RPBE. In rev-vdW-DF2, all of them were too strong. RPBE's error is mostly that of NH₃ and two alkanes, which it binds too weakly or not at all. In rev-vdW-DF2, 7 differences between them of over 0.2 eV (0.61 on average) were 25% off, and 100% had the right sign. So rev-vdW-DF2 missed our pass mark (0.2 eV and 25%, with differences under 50% off and 85% right in sign). Trends between faces are barely tested. No measured case had a halogen, a precursor or a large ligand, or was on Mo or a compound.", "A random 75 early fragments were searched again, about three times as hard and from another seed. In rev-vdW-DF2 that found a state over 0.1 eV lower (3% of a mean formation energy) in 6 of them, by at most 0.8 eV. The larger ones among them had had about 50 to 65 starts on PET-MAD, where later ones have 112."], "formation_energy_eV": {"reaction": "3 CH4(g) + H2O(g) → CH3CH(CH2)OH* + 3.5 H2(g)", "rev-vdW-DF2": 1.29, "r²SCAN+rVV10": 1.35, "optB88-vdW": 1.27, "RPBE": 2.88, "range": "1.61 eV, 95% of their mean size (0.08 eV without RPBE)", "signs": "agree"}, "in_rev-vdW-DF2": {"bonded": "C to 2 Mo; H to 1 Mo; O to 2 Mo", "bonds_to_the_slab_Å": {"C1–Mo(s)": [2.31, 2.47], "H3–Mo(s)": [2.12], "O10–Mo(s)": [2.32, 2.34]}, "own_bonds_Å": {"C1–C4": 1.51, "C4–C6": 1.52, "C4–O10": 1.52}, "bader_charge_e": -0.52, "bader_charges_e": {"C1": -0.38, "C4": 0.34, "C6": 0.02, "O10": -1.1}, "work_function_eV": {"clean": 4.84, "with_it": 3.89}, "d_band_centre_of_the_bonded_atoms_when_clean_eV": -0.21, "largest_move_of_a_slab_atom_Å": 0.1, "wavenumbers_cm-1": "59 108 169 198 238 252 293 375 448 502 541 559 669 873 964 998 1016 1107 1147 1195 1281 1321 1345 1360 1435 1438 2573 2931 2934 2964 3000 3014 3469", "poses_and_their_eV_above_it_on_the_structures_mesh": [["C to 2 Mo; H to 1 Mo; O to 2 Mo", 0.0], ["C to 2 Mo; O to 1 Mo", 0.07], ["C to 3 Mo; H to 1 Mo (×2); C to 1 Mo; O to 1 Mo", 0.12], ["C to 3 Mo; H to 1 Mo (×2); C to 1 Mo", 0.3]], "structure_Å": "C1 0.00 0.00 2.01; H2 -0.70 -0.72 2.48; H3 -0.54 0.99 2.16; C4 1.27 0.03 2.83; H5 1.45 -0.96 3.28; C6 1.36 1.14 3.86; H7 0.55 1.01 4.60; H8 1.23 2.12 3.37; H9 2.32 1.13 4.40; O10 2.44 0.22 1.88; H11 3.27 0.43 2.37; Mo(s) 0.27 -1.15 0.02; Mo(s) -0.66 1.40 0.08; Mo(s) 3.06 -1.12 0.07; Mo(s) 2.10 1.50 -0.01"}, "run_times": ["a search for a fragment's poses with the learned potential PET-MAD (75 atoms): 470 s on 16 vCPUs (AMD EPYC).", "relaxations with a learned potential, and not DFT (75 atoms): 13 s on one shared H100.", "rev-vdW-DF2 relaxation of a slab, 6 runs (64 to 75 atoms): 29 to 210 s each on 16 vCPUs (AMD EPYC).", "rev-vdW-DF2 single point on a slab, with a search for lower electronic states, 3 runs (64 to 75 atoms): 20 to 388 s each on 16 vCPUs (AMD EPYC).", "r²SCAN+rVV10 single point on a slab, with a search for lower electronic states, 2 runs (64 to 75 atoms): 166 to 217 s each on 16 vCPUs (AMD EPYC).", "optB88-vdW single point on a slab, with a search for lower electronic states, 2 runs (64 to 75 atoms): 41 to 83 s each on 16 vCPUs (AMD EPYC).", "RPBE single point on a slab, with a search for lower electronic states, 2 runs (64 to 75 atoms): 45 to 83 s each on 16 vCPUs (AMD EPYC).", "rev-vdW-DF2 force constants of an adsorbate by finite differences in the DFT code, 2 runs (75 atoms): 671 to 719 s each on 16 vCPUs (AMD EPYC, Intel Xeon)."]}